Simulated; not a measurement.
{"formula": "TaNbV2Ni2", "space_group": "Amm2", "property": "relaxed structure and formation energy", "method": {"name": "r²SCAN", "program": "dft", "known_error": "On alloys and other crystals with few anions or none in our tests, it missed measured formation enthalpies by 0.05 eV per atom and volumes by 1.5% on average. Its competing phases and elements may have used any of our builds. Put on one zero, their energies agreed within 0.13 meV per atom in nine of ten, but about one magnetic run in fifty ended in another state."}, "notes": ["A learned potential took the relaxation's first steps, and DFT finished it. No distortion of lower symmetry was looked for, except any that an order of spins or orbitals brings, so the crystal may be unstable against one.", "The values with spin–orbit coupling rest on a further run, with no atom moved. All the others leave it out.", "The hull is built from a list of measured and predicted phases of these elements, in the same method. Most of those were relaxed by a learned potential and then loosely by DFT, which in a few left the potential's cell as it was.", "In our tests the cohesive energies of 22 transition metals missed by 0.4 eV per atom on average, and a compound carries its elements' errors in proportion.", "The states at the Fermi level are averaged over about 0.1 eV.", "A label such as V1 counts that element's sites, in the structure's order.", "Our list of phases has no other structure of this formula, so none was compared."], "values": {"formation_energy_eV_per_atom": -0.194, "energy_above_hull_meV_per_atom": 16, "cohesive_energy_eV_per_atom": 5.7, "band_gap_eV": 0.0, "states_at_fermi_level_per_eV_per_atom": 0.85, "unenhanced_sommerfeld_coefficient_mJ_per_K2_per_mol_of_atoms": 2.01, "density_g_per_cm3": 9.9, "volume_Å3_per_atom": 13.78, "magnetic_order": "none", "formation_energy_with_spin_orbit_eV_per_atom": -0.195, "band_gap_with_spin_orbit_eV": 0.0, "states_at_fermi_level_with_spin_orbit_per_eV_per_atom": 0.87, "dimensions_of_bonding": 3, "is_polar": true, "nearest_neighbours_Å": {"V–Ni": 2.36, "V–V": 2.36, "Ni–Ni": 2.4, "Ta–Ni": 2.73, "Nb–Ni": 2.78}, "neighbours": {"Ta": "7 Ni at 2.73 to 2.97 Å, 5 V (1 at 2.85, 2 at 2.86 and 2 at 2.91 Å), 1 Ta at 2.95 Å and 3 Nb (2 at 2.97 and 1 at 2.98 Å)", "Nb": "5 Ni (2 at 2.78, 2 at 2.83 and 1 at 2.91 Å), 7 V (2 at 2.87, 3 at 2.90 and 2 at 2.93 Å), 3 Ta (2 at 2.97 and 1 at 2.98 Å) and 1 Nb at 3.15 Å", "V1 and V3": "4 V at 2.36 to 2.51 Å, 2 Ni at 2.51 Å, 2 Ta at 2.85 to 2.91 Å and 4 Nb at 2.87 to 2.93 Å [icosahedron]", "V2": "6 Ni (2 at 2.36, 2 at 2.41 and 2 at 2.45 Å), 4 Ta at 2.86 Å and 2 Nb at 2.90 Å [icosahedron]", "Ni1": "4 V (1 at 2.36 and 3 at 2.51 Å), 2 Ni at 2.46 Å, 3 Ta (1 at 2.78 and 2 at 2.89 Å) and 3 Nb (2 at 2.83 and 1 at 2.91 Å) [icosahedron]", "Ni2": "4 Ni (1 at 2.40, 2 at 2.46 and 1 at 2.48 Å), 2 V at 2.41 and 2.45 Å, 4 Ta (2 at 2.73 and 2 at 2.97 Å) and 2 Nb at 2.78 Å [icosahedron]"}, "lowest_mixture_of_other_formulas": [{"formula": "Nb8V13Ni3", "space_group": "Pmm2", "share_of_atoms": 0.5, "formation_energy_eV_per_atom": -0.132, "structure_is_from": "our own calculations"}, {"formula": "TaNi3", "space_group": "I4/mmm", "share_of_atoms": 0.325, "formation_energy_eV_per_atom": -0.341, "structure_is_from": "the Materials Project"}, {"formula": "TaV2", "space_group": "P6_3/mmc", "share_of_atoms": 0.094, "formation_energy_eV_per_atom": -0.136, "structure_is_by_analogy": true}, {"formula": "Ta2Ni", "space_group": "I4/mcm", "share_of_atoms": 0.081, "formation_energy_eV_per_atom": -0.253, "structure_is_from": "the Materials Project"}], "energy_above_that_mixture_meV_per_atom": 16}, "structure": {"cell": {"a": 8.044, "b": 4.88, "c": 8.426}, "sites": [["Ta", "4c", 0.3163, 0, 0], ["Nb", "4c", 0.1955, 0, 0.3344], ["V", "2a", 0, 0, 0.8467], ["V", "2b", 0.5, 0, 0.5192], ["V", "4d", 0, 0.2462, 0.0881], ["Ni", "4c", 0.2556, 0, 0.675], ["Ni", "4e", 0.5, 0.2456, 0.2705]], "relaxed_in": "r²SCAN", "before_relaxation": {"source": "a calculated one, made by putting other elements into a structure from the Materials Project or the Crystallography Open Database and relaxing it with the learned potential PET-OMat", "space_group": "Amm2", "cell": {"a": 8.11, "b": 4.924, "c": 8.438}, "sites": [["Ta", "4c", 0.3162, 0, 0], ["Nb", "4c", 0.1929, 0, 0.3366], ["V", "2a", 0, 0, 0.8468], ["V", "2b", 0.5, 0, 0.5109], ["V", "4d", 0, 0.2459, 0.089], ["Ni", "4c", 0.2555, 0, 0.6737], ["Ni", "4e", 0.5, 0.2451, 0.2642]]}}, "notes_on_the_results": {"notes": ["The formation energy is relative to bcc Ta, bcc Nb, bcc V and ferromagnetic fcc Ni.", "The TaV₂ in the mixture lies 15 meV per atom below a measured form, which is in space group Fd-3m (COD 1527465).", "No lower state came from starting with parallel or opposed spins."]}, "run_times": {"relaxation_and_ground_state": ["The learned potential PET-OMat, first guess at the structure, which DFT may not use (12 atoms): 8 s on 4 vCPUs (AMD EPYC).", "r²SCAN single point, 15 runs (12 atoms): from 13 s (180 k-points, light settings) to 44 s (180 k-points, spin-polarised, light settings) on 4 vCPUs (AMD EPYC), summing to 7.9 min.", "r²SCAN single point, 7 runs: from 14 s (12 atoms, 180 k-points, spin-polarised, light settings) to 65 s (24 atoms, 128 k-points, spin-polarised, light settings) on 16 vCPUs (AMD EPYC), summing to 4.2 min.", "r²SCAN relaxation (12 atoms, 256 k-points, 6 steps): 23 s on 16 vCPUs (AMD EPYC).", "r²SCAN single point with band energies (12 atoms, 288 k-points, bands at 219 k-points): 22 s on 16 vCPUs (AMD EPYC).", "r²SCAN single point with density of states (12 atoms, 108 k-points, 864-point k-mesh for the density of states): 13 s on 16 vCPUs (AMD EPYC).", "r²SCAN+SOC single point with density of states (12 atoms, 108 k-points, 864-point k-mesh for the density of states): 47 s on 16 vCPUs (AMD EPYC).", "Together these used 2.1 vCPU-hours."]}}